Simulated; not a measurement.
{"what": "the O 1s XPS line at a defect", "defect": "interstitial H", "place": "1.9 Å into the amorphous InGaZnO₄ from interface 2, amorphous InGaZnO₄ over amorphous SiO₂", "stack": "amorphous SiO₂ on amorphous InGaZnO₄", "series": ["XPS lines: interstitial H in a stack of amorphous SiO₂ on amorphous InGaZnO₄, by its depth at interface 2, amorphous InGaZnO₄ over amorphous SiO₂"], "model": "The clean cell has 245 atoms and is 11.0 × 11.0 Å in the plane. It repeats 14 Å of amorphous InGaZnO₄ and 12 Å of amorphous SiO₂, with no vacuum. The periodic stack has 14 Å of amorphous InGaZnO₄ and 12 Å of amorphous SiO₂, with two abrupt interfaces and no hydrogen. Both glasses were melted and quenched together, with walls to keep their cations from mixing, on the learned potential NEP89, and then annealed on the learned potential PET-MAD, while a restraint kept the layers from polarising along the normal. This one was chosen from 8 that r²SCAN relaxed, by their energies, gaps, built-in fields and odd coordinations. r²SCAN aged it by keeping whichever of 644 local disturbances lowered it, and relaxed its atoms and its period at a fixed area. The disorder of so small a cell leaves a built-in field of about 0.6 V/nm in the amorphous SiO₂, in r²SCAN. It is one model of many possible local structures.", "method": "XPS binding energies by ΔSCF in VASP 6.6.1, with plane waves to 420 eV and PAW potentials, in the screened hybrid HSE06, the meta-GGA r²SCAN and the GGA PBEsol, each self-consistent. A binding energy is the total energy with one core electron taken from one atom, less the ground state's, with the atoms held. The valence electrons relax about the hole. The hole is spherical and has no spin, and the other core electrons are frozen, so there are no multiplets, spin–orbit splittings, satellites or widths. The structures were relaxed beforehand in our DFT code's HSE06. The runs have the one k-point (¼, ¼, ¼). The electron leaves the cell, and the hole's periodic images are removed by this study's own solution of Komsa and Pasquarello's model, with the layers' calculated optical permittivities. That leaves a lone hole at its nearest interface, with the thick layer on each side going on for ever, and with any layer of under 8.5 Å between them as it is. No layer has free carriers. The defect has the lowest form that a search found near its site, from starts that were built by rule or proposed by learned potentials. It's named as it was built, and its bonds show what it became. Only a few of the added and near atoms have a hole. Most near ones were picked for a bond to an added atom or for the largest change of their potential in our DFT code, so they aren't typical. Each charge has the spin that a search for lower electronic states found in our DFT code, and keeps it with the hole. Of the charges that stayed at the defect, those given are up to three that HSE06 has lowest as the Fermi level crosses the upper half of the gap of amorphous InGaZnO₄, with the one at its top, and the neutral one of a bare O vacancy. None under −4 was tried, and those over +4 only for some impurities and added protons. The defect's own images are removed by that model too, with static permittivities, and its cell is lined up with the clean stack at the far atoms. The PAW files are Ga_d, H, In_d, O, Si_GW and Zn. VASP's warning from BRMIX comes once, as a charged cell's run starts from neutral atoms' densities, and is harmless there. Where mixing didn't settle, a run went on by direct minimisation, and any error from FEXCP is that first try's.", "known_errors": "Against measurements, this study's HSE06 values (r²SCAN's at metals) were off on average by 0.32 eV (28.4%) in 55 shifts of atoms at interfaces or defects (with the right sign in 50 of the 51 of 0.3 eV or more), 0.33 eV (12.1%) in 16 shifts between layers (with the right sign in 16 of the 16 of 0.3 eV or more) and 0.42 eV (42% of a typical shift of 1 eV) in 38 lines counted from another element's or from a metal's Fermi level. Our marks are 25% with nine right signs in ten for each of the first two groups, and 0.5 eV for the third. By those, the first misses. Without GeO₂'s values, whose miss led us to change Ge's PAW file, the first group was 0.29 eV (26.6%) off, and the first misses. 49 more measured values have no calculated one. A measured peak's assignment to a bonding is itself often inferred, and some were measured on another shell, as Ga's and Ge's 3d. Of the shifts in the first two groups, O's 12 were 0.50 eV (32.1%) off. As a test of the frozen core, HSE06's shifts between gas molecules were set against all-electron ΔSCF in PySCF: O 1s was, on average over 15 shifts, 0.02 eV (1%) off. In r²SCAN, a cell of twice the area moved six shifts in three clean stacks by up to 0.04 eV (4% of a shift of 1 eV), and a 4 × 4 mesh of k-points by up to 0.01. A shift between two layers includes this model's interface dipole. Its error can only be judged from the band offsets, which have the functional's own error too. In our DFT code's HSE06 its barrier for holes from amorphous InGaZnO₄ into amorphous SiO₂, as a mean over its interfaces, is 0.81 eV (51%) under one laboratory's measurement. Over this study's defects the size checks average 0.02, 0.03 and 0.07 eV at charges 0, ±1 and ±2 (about 9, 3 and 6% of the initial-state changes), though far-reaching forms have none. At ±3 and ±4, where few have one, the correction for the defect's images averages 0.4 eV (25%). No higher charge has one, so those are the least sure. ", "conventions": "A shift is positive where the binding energy is higher, and counts from a layer's mean line in the clean stack: O 1s from that of the amorphous InGaZnO₄. A mean line is that of the layer's regular inner atoms, with their mean initial state and the mean screening of up to three of them. A shift's initial-state part is that of the core's Kohn–Sham level in the ground state, and its final-state part is the rest, which comes from how the hole is screened. Each binding energy is calculated as a difference from the same line in a gas, and put on an absolute scale by the measured O 1s at 539.9 eV in H₂O (as given in Huang, J. Chem. Theory Comput., 20, 7990, 2024). A shift uses no measured value. The valence edge of amorphous InGaZnO₄ is its bulk's, at the layer's middle in the clean stack, in each functional's own bands, and a crystal's includes spin–orbit coupling. Its distance from this cell's last filled level is our DFT code's, with r²SCAN's for PBEsol. A measurement from the Fermi level is higher by that level's height over the edge. An IAO charge is an atom's charge in our DFT code's intrinsic atomic orbitals, in HSE06, without the hole. Atoms keep their numbers in the clean stack. A depth counts from the plane that divides two layers, which an interface's own atoms can lie on either side of. Interface 1 is amorphous InGaZnO₄ under amorphous SiO₂. Interface 2 is amorphous InGaZnO₄ over amorphous SiO₂. Added atoms follow the last. A change is an atom's binding energy with the defect, less its own in the clean stack. Places in Å count from the defect's centre, with z across the layers. In the model of the images the defect is three Gaussian charges of either sign, at that centre and 4 Å above and below it, which add up to its own and are fitted to the far atoms' levels. A size check is what a cell of twice the area, relaxed again, would add to a line's initial-state part, going by the potential at that atom in our DFT code's HSE06. The values don't include it.", "mean_lines_of_the_clean_stack": [{"line": "O 1s", "layer": "amorphous InGaZnO₄", "inner_atoms": 48, "of_which_a_hole_counts_in_the_mean": 3, "shift_eV": "the zero", "O 1s binding energy from the valence edge of amorphous InGaZnO₄, eV": {"HSE06": 527.8, "r²SCAN": 528.65, "PBEsol": 529.04}, "standard_deviation_of_their_initial_state_shifts_in_PBEsol_eV": 0.29, "slope_of_the_layer's_initial_state_shifts_along_z_in_PBEsol_eV_per_nm": -0.1, "part of the line that is screening by the other layers, in the continuum model, eV": 0.04}, {"line": "O 1s", "layer": "amorphous SiO₂", "inner_atoms": 37, "of_which_a_hole_counts_in_the_mean": 3, "shift_eV": {"HSE06": 1.6, "r²SCAN": 1.64, "PBEsol": 1.53}, "O 1s binding energy from the valence edge of amorphous InGaZnO₄, eV": {"HSE06": 529.41, "r²SCAN": 530.29, "PBEsol": 530.57}, "standard_deviation_of_their_initial_state_shifts_in_PBEsol_eV": 0.22, "slope_of_the_layer's_initial_state_shifts_along_z_in_PBEsol_eV_per_nm": 0.53, "part of the line that is screening by the other layers, in the continuum model, eV": -0.09}], "the_same_atoms_in_the_clean_stack": [{"atom": "O232", "place": "4.2 Å into the amorphous InGaZnO₄ from interface 2", "bonds_angstrom": {"Zn44": 1.952, "Zn47": 1.955, "In33": 2.135, "In27": 2.247}, "iao_charge": -1.1, "O 1s shift, eV": {"HSE06": 0.06, "r²SCAN": 0.07, "PBEsol": 0.07}, "parts_of_PBEsol's_shift_eV": {"initial_state": 0.12, "final_state": -0.05}}, {"atom": "O211", "place": "0.4 Å into the amorphous InGaZnO₄ from interface 2", "bonds_angstrom": {"Si156": 1.568, "Zn43": 1.852}, "bond_angles_degrees": [134], "iao_charge": -1.09, "O 1s shift, eV": {"HSE06": 0.01, "r²SCAN": 0.04, "PBEsol": -0.03}, "parts_of_PBEsol's_shift_eV": {"initial_state": -1.1, "final_state": 1.07}}], "with_the_defect": [{"charge": "+1", "net_spin_moment_mu_B": 0, "Fermi levels at which our DFT code's HSE06 has it lowest of the charges that stayed at the defect, in eV over the valence edge of amorphous InGaZnO₄ where that layer comes nearest, in a gap of 2.62 eV": [0.0, 2.62], "place": "2.5 Å into the amorphous InGaZnO₄ from interface 2", "new_bonds_angstrom": {"Zn45–O140": 2.17, "O232–H246": 0.99}, "broken_bonds_angstrom": {"In27–O232": 3.3, "Zn45–O225": 3.29}, "atoms_with_a_hole": [{"atom": "O232", "which": "bonded to the added H", "place": "3.4 Å into the amorphous InGaZnO₄ from interface 2", "bonds_angstrom": {"H246": 0.992, "Zn47": 2.0, "Zn44": 2.09, "In33": 2.205}, "iao_charge": -0.98, "O 1s shift, eV": {"HSE06": 1.77, "r²SCAN": 1.75, "PBEsol": 1.56}, "parts_of_PBEsol's_shift_eV": {"initial_state": 0.96, "final_state": 0.6}, "change_eV": {"HSE06": 1.7, "r²SCAN": 1.68, "PBEsol": 1.49}, "parts_of_PBEsol's_change_eV": {"initial_state": 0.84, "final_state": 0.65}, "size_check_eV": -0.01}, {"atom": "O211", "which": "1.7 Å from the defect's centre", "place": "0.7 Å into the amorphous InGaZnO₄ from interface 2", "bonds_angstrom": {"Si156": 1.59, "Zn43": 1.883}, "bond_angles_degrees": [134], "iao_charge": -1.07, "O 1s shift, eV": {"HSE06": 0.62, "r²SCAN": 0.65, "PBEsol": 0.57}, "parts_of_PBEsol's_shift_eV": {"initial_state": -0.39, "final_state": 0.96}, "change_eV": {"HSE06": 0.61, "r²SCAN": 0.6, "PBEsol": 0.61}, "parts_of_PBEsol's_change_eV": {"initial_state": 0.72, "final_state": -0.11}, "size_check_eV": 0.03}], "near_atoms_angstrom": {"H246": [0.0, 0.0, 0.0], "O232": [-0.37, 0.07, 0.92], "O211": [0.34, -0.09, -1.71], "Zn43": [-0.48, 1.6, -1.87], "Zn47": [-1.73, -1.36, 1.24], "Zn44": [-1.38, 1.89, 1.04], "In33": [1.45, -0.07, 2.16], "O134": [-0.18, 2.63, -0.26], "Si156": [0.03, -1.53, -2.29], "O218": [2.27, 1.36, 0.87], "O115": [2.55, -1.42, 0.67], "O81": [0.72, -2.63, -1.29], "O185": [-1.65, -1.7, -2.29], "Ga15": [1.47, 2.94, 0.41], "O187": [-3.23, -0.93, -0.01], "Ga8": [-3.0, -0.5, -1.76], "O87": [-2.57, 1.24, -2.06]}, "PBEsol's initial-state changes of the near atoms' lines, with no hole, eV": {"O232 1s": 0.84, "O211 1s": 0.72, "Zn43 2p": 0.35, "Zn47 2p": 0.26, "Zn44 2p": 0.28, "In33 3d": 0.3, "O134 1s": 0.12, "Si156 2p": 0.44, "O218 1s": 0.24, "O115 1s": 0.33, "O81 1s": 0.25, "O185 1s": 0.24, "Ga15 2p": 0.19, "O187 1s": 0.23, "Ga8 2p": 0.25, "O87 1s": 0.25}}], "agreement_of_the_functionals_on_the_changes": {"margin": 0.1, "all methods": {"on_each_atom's_sign": {"agree": 2, "disagree": 0}, "on_each_pair's_order": {"agree": 1, "disagree": 0}}, "r²SCAN against HSE06": {"on_each_atom's_sign": {"agree": 2, "disagree": 0}, "on_each_pair's_order": {"agree": 1, "disagree": 0}, "mean_difference": -0.015, "mean_absolute_difference_as_percent_of_the_mean_size": 1.3, "mean_absolute_difference_in_changes_between_atoms_as_percent_of_their_mean_size": 0.9}, "PBEsol against HSE06": {"on_each_atom's_sign": {"agree": 2, "disagree": 0}, "on_each_pair's_order": {"agree": 1, "disagree": 0}, "mean_difference": -0.105, "mean_absolute_difference_as_percent_of_the_mean_size": 9.1, "mean_absolute_difference_in_changes_between_atoms_as_percent_of_their_mean_size": 19.3}}, "median minutes for one hole on 32 CPUs, with each functional starting from the last one's orbitals": {"PBEsol": 6.5, "r²SCAN": 6.7, "HSE06": 68.1}, "run_times": ["single points of the ground state in VASP, in PBEsol, then r²SCAN, then HSE06, 2 runs (245 to 246 atoms): 4,713 to 5,702 s each on 32 vCPUs (AMD EPYC, Intel Xeon).", "single points with a core hole in VASP, in PBEsol, then r²SCAN, then HSE06, 10 runs (245 to 246 atoms): 3,908 to 8,041 s each on 32 vCPUs (AMD EPYC, Intel Xeon)."]}